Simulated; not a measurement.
{"formula": "GaN", "space_group": "F-43m", "property": "point defect", "of": {"defect": "S on N's site"}, "method": {"name": "r²SCAN supercell at one k-point, searched from several starting structures in PBEsol, relaxed in VASP, given its energies by single points in our DFT code, corrected for its size, and set against HSE06's band edges", "program": "VASP 6.6.1 for the supercells' structures, with our DFT code for their energies, our DFT code for the band edges and the permittivity, and pydefect 0.10.1 for the correction", "known_error": "Twenty donors' levels were 0.15 eV from measured ones on average, but the seven deeper than 0.1 eV were 0.4 off and the worst 1.4; formation energies were 0.5 eV off for Schottky and Frenkel pairs, nearly all in halides, and a like calculation of neutral oxygen vacancies was 0.8 eV off. All those tests but the oxygen vacancies' had VASP's energies for the supercells, and not our DFT code's. The cells weren't relaxed again in our DFT code, which would usually change the energies only slightly."}, "notes": ["Charges from +1 to −1 were calculated, in a supercell of 54 atoms whose images lie 9.5 Å apart. There, at one mean-value k-point, away from Γ, VASP relaxed seven defect structures with PBEsol, and then, with r²SCAN, the best at each charge that the defect held. A relaxation stops, often at its first step in the second functional, once it is predicted to gain under 4 meV more in the first or 8 meV in the second, and that gain is counted. One that runs out of steps may have up to 50 meV left. The size correction (after Kumagai and Oba) uses a static permittivity of 9.9.", "The remaining notes are on the crystal's structure and ground state.", "The gap in r²SCAN is typically 20 to 30% too narrow, by our tests."], "caution": "Some of these results are doubtful; see the notes after them.", "structure": {"cell": {"a": 4.498}, "sites": [["Ga", "4a", 0, 0, 0], ["N", "4c", 0.25, 0.25, 0.25]], "relaxed_in": "r²SCAN", "starting_structure": "a calculated one from the Open Quantum Materials Database"}, "values": {"host_band_gap_eV": 3.0, "stable_charges": [1, 0], "further_charges_may_be_stable": true, "transition_levels": [{"charges": "+1/0", "above_valence_band_eV": 2.98, "below_conduction_band_eV": 0.02, "kind": "shallow donor"}], "formation_energy_with_fermi_level_at_valence_band_top_eV": {"+1": -0.52, "0": 2.46}, "formation_energy_with_fermi_level_in_mid_gap_eV": 0.99, "growth_for_these_energies": {"favours_the_defect": "most", "chemical_potentials_from_elements_at_0_K_eV": {"S": -1.55, "N": -1.29}, "in_equilibrium_with": ["solid GaS from the Materials Project"]}}, "measured": ["Measured on GaN (P63mc): defect level below the conduction band 48 meV (for S, donor, ion-implanted).", "Measured on GaN (P63mc): defect level below the conduction band 48 meV (for S, donor, S-implanted and annealed, uncertainty 10 meV, temperature-dependent Hall)."], "ground_state": {"method": "r²SCAN", "program": "our DFT code", "energy_above_hull_meV_per_atom": 7, "magnetic_order": "none"}, "notes_on_the_results": {"notes": ["Aligned by the mean electrostatic potential, HSE06's valence-band top lies 0.56 eV below r²SCAN's, and its conduction-band bottom 0.29 eV above r²SCAN's, whose gap is 2.15 eV with the supercell's settings. Unless it is said below, a deep level stays put while those edges move, so its depth changes by that edge's shift.", "The formation energies and levels are from single points in our DFT code with r²SCAN, at the same k-point, on the structures that VASP relaxed: the perfect cell's and the defect's at a charge of +1. The elements' energies are our DFT code's too, as the chemical potentials are. The structures, the spins, the orbitals that decide which states count and the band masses are VASP's. So are r²SCAN's own gap and band edges above.", "The level (+1/0) is shallow: no deeper state of its electron was found by a search that began in PBEsol, and a hydrogen-like model with a calculated band mass of 0.18 free-electron masses binds it by roughly 0.025 eV.", "At a charge of +1, it has 4 Ga at 2.21 Å, where N had 4 Ga at 1.95 Å.", "At a charge of −1 each of the search's usual starting structures that settled in PBEsol left the extra electrons in its conduction band, which lies too low, or just below it, in an orbital that reaches far from the defect. In the perfect supercell, the best of nine other k-points puts the lowest empty level 0.67 eV higher than the usual one does. So three distorted starting structures were relaxed again at that k-point, whose total energies can't be set against the usual one's. None gave a settled structure with those electrons localised below the usual k-point's conduction band. A DX centre isn't ruled out.", "N₂ is taken as no richer than at 1000 K and 1 bar, and all else is at 0 K. With the Fermi level less than 0.52 eV above the valence-band top its energy is below zero, so it would form until it had pushed the Fermi level back.", "Only the nearest neighbours are listed, so longer bonds may be left out. HSE06 often makes so wide a gap too narrow, by a few tenths of an eV or, in the widest, by over 2 eV, so levels may lie further from one edge or both than is given, and one just inside the true gap may be missed. The edges' error also passes into the formation energies of charged states, and of those with a shallow or localised carrier.", "The remaining notes are on the crystal's structure and ground state.", "The crystal lies 7 meV per atom above another structure of this formula, one from the Materials Project in space group P6_3mc."]}, "run_times": {"this_property": ["Our DFT code, r²SCAN single point, 3 runs: from 3 s (2 atoms, 7×7×7 k-mesh) to 14 s (54 atoms, 1 k-point) on 4 vCPUs (Intel Xeon), summing to 31 s.", "Our DFT code, HSE06 single point (2 atoms, 7×7×7 k-mesh): 2 s on 16 vCPUs (AMD EPYC).", "Our DFT code, r²SCAN single point with band energies (2 atoms, 9×9×9 k-mesh, bands at 4 k-points): 5 s on 4 vCPUs (AMD EPYC).", "Our DFT code, r²SCAN DFPT Γ-point phonons, permittivity and Born charges with their ground state (2 atoms, 9×9×9 k-mesh, 9×9×9 k-mesh for the density and further k-points of its own for the field's response): 14 s on 4 vCPUs (Intel Xeon Platinum 8124M).", "pydefect, finite-size charge corrections, 6 runs: 1 to 2 s each on 4 vCPUs (AMD EPYC), summing to 7 s.", "Its runs, timed or not, include those on the perfect crystal, and any on an element, but not those behind its hull of competing phases."]}}